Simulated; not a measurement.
{"formula": "CuInGa4Te8", "space_group": "P-42m", "property": "band gap", "method": {"name": "HSE06, without phonons or spin–orbit coupling, but for the values that name the coupling", "program": "dft", "known_error": "In our tests on 80 compounds of Cu or Ag, HSE06 missed the measured gap by 0.35 eV on average, and was usually too narrow."}, "notes": ["The change that spin–orbit coupling makes to the gap is from HSE06 made self-consistent with it."], "values": {"band_gap_eV": 1.03, "gap_type": "indirect", "valence_top_at": "Γ", "conduction_bottom_at": "M", "least_direct_gap_eV": 1.07, "least_direct_gap_at": "Γ", "band_gap_with_spin_orbit_eV": 0.78, "least_direct_gap_with_spin_orbit_eV": 0.84}, "structure": {"cell": {"a": 5.932, "c": 12.141}, "sites": [["Cu", "1a", 0, 0, 0], ["In", "1b", 0.5, 0.5, 0.5], ["Ga", "4m", 0, 0.5, 0.2377], ["Te", "4n", 0.2207, 0.2207, 0.3743], ["Te", "4n", 0.2622, 0.2622, 0.8902]], "relaxed_in": "r²SCAN+rVV10", "starting_structure": "a calculated one, made by putting other elements into a structure from the Materials Project or the Crystallography Open Database and relaxing it with the learned potential PET-OMat"}, "ground_state": {"method": "r²SCAN+rVV10", "program": "dft", "energy_above_hull_meV_per_atom": 11, "band_gap_eV": 0.61, "band_gap_with_spin_orbit_eV": 0.41, "magnetic_order": "none"}, "run_times": {"this_property": ["HSE06 single point with band energies, 2 runs (14 atoms): 24 s (8 k-points, bands at 1 k-point) and 97 s (75 k-points, bands at 5 k-points) on 16 vCPUs (AMD EPYC).", "HSE06 single point (14 atoms, 75 k-points): 3.2 min on 16 vCPUs (AMD EPYC).", "HSE06+SOC single point with band energies (14 atoms, 8 k-points, bands at 1 k-point): 98 s on 32 vCPUs (AMD EPYC).", "Together these used 2.3 vCPU-hours."]}}